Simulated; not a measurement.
{"material": "amorphous Si₅₁Ta₃₂Al₁₇ oxynitride with 35% N", "family": "silicate, aluminate and oxynitride glasses", "design": {"Al": 17, "Mg": 0, "Sr": 0, "La": 0, "Y": 0, "Sc": 0, "Ta": 32, "Ti": 0, "nitrogen": 35}, "nominal_atomic_percent": {"Si": 18.44, "Ta": 11.57, "Al": 6.15, "O": 41.5, "N": 22.35}, "method": "A learned potential (a NEP fitted to r²SCAN) cooled 16 melts of about 399 atoms from 3783 K at 7 K/ps in LAMMPS. Anions were kept from pairing in the melts, and any percentage of N in the name is of the anions. The densities and neighbours are the potential's, at 300 K, over the 16 that stayed amorphous. The mean coordination counts the anions around a cation, which lie within 2.4 Å of Al, 2.1 Å of Si and 2.6 Å of Ta, or 0.1 Å more for nitrogen. The neighbours are counted in the same way. The rest are means over small cells, which the potential quenched faster. r²SCAN in the DFT code relaxed the atoms without spin, in a cell whose volume the potential had set, and HSE06 was run on the result. A gap lies between a cell's highest filled and lowest empty levels at Γ, so tail and defect states count. The formation energy is from the elements' crystals and O₂ and N₂ molecules, with no correction. The quench is many orders of magnitude faster than any real melt's, and the glass has no hydrogen or pores, so a deposited film may be denser or lighter. This composition may crystallise, unmix or lose nitrogen when it is really melted.", "check_against_measurements": {"summary": "This method's density was compared with 56 measurements on bulk silicate, aluminate and oxynitride glasses, of which 23 were new after the potential's last refit. It was 4% low on average and 11% low at worst, in the only glass with Ta, and a change between two glasses was off by 3.7% (root mean square). Only one glass had Ti, and every one with nitrogen also had Mg, Sr, Sc, Y or La. The number density is the same quantity over the known mean mass, so it has the same errors. No deposited film was compared, and nor was any gap, formation energy or coordination number.", "properties": {"density": {"bar": "met", "least_change_taken_as_resolved": "8%"}, "number density": {"bar": "met", "least_change_taken_as_resolved": "8%"}}}, "density_g_per_cm3": {"mean": 4.567, "standard_error": 0.025}, "atoms_per_nm3": {"mean": 73.276, "standard_error": 0.398}, "mean_coordination": {"mean": 4.38, "standard_error": 0.01}, "formation_energy_ev_per_atom": {"mean": -2.187, "standard_error": 0.006}, "r2scan_gap_ev": {"mean": 2.333, "standard_error": 0.141}, "hse06_gap_ev": {"mean": 3.209, "standard_error": 0.139}, "each_glass_density_g_per_cm3": [4.588, 4.707, 4.519, 4.715, 4.489, 4.53, 4.455, 4.507, 4.554, 4.667, 4.552, 4.615, 4.583, 4.408, 4.457, 4.731], "neighbours": {"Al": {"O": {"number": 2.901, "distance_angstrom": 1.798}, "N": {"number": 1.272, "distance_angstrom": 1.904}}, "Si": {"O": {"number": 2.357, "distance_angstrom": 1.638}, "N": {"number": 1.644, "distance_angstrom": 1.729}}, "Ta": {"O": {"number": 2.629, "distance_angstrom": 1.998}, "N": {"number": 2.464, "distance_angstrom": 2.031}}}, "small_cells": {"asked": 6, "relaxed": 6, "with_hse06": 6, "whose_relaxation_ended_early": 0, "with_crystalline_order": 0}, "run_times": ["a learned potential's quench at 7 K/ps in LAMMPS, 4 melts to a run, 4 runs (398 to 401 atoms): 3,700 to 4,011 s each on 4 vCPUs (AMD EPYC).", "a learned potential's quench of 6 small cells in LAMMPS (80 atoms): 233 s on 4 vCPUs (AMD EPYC).", "r²SCAN relaxation, 6 runs (80 to 81 atoms): 20 to 83 s each on 16 vCPUs (AMD EPYC, Intel Xeon).", "r²SCAN single point, 6 runs (80 to 81 atoms): 5 to 9 s each on 16 vCPUs (AMD EPYC, Intel Xeon).", "HSE06 single point, 6 runs (80 to 81 atoms): 16 to 49 s each on 16 vCPUs (AMD EPYC, Intel Xeon)."]}